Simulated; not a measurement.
{"material": "amorphous La₆₃Zr₁₆Hf₁₂Ti₉ oxide", "nominal_atomic_percent": {"Hf": 4.47, "La": 23.46, "O": 62.76, "Ti": 3.35, "Zr": 5.96}, "how_its_cells_were_made": "The learned potential PET-MAD-S 1.6 cooled 6 melts of about 102 atoms (starting temperature 3600 to 4100 K) at 80 to 90 K/ps, with its pressure corrected to DFT's, to 45% of their starting temperature, and then to 300 K in a few ps. VASP, in r²SCAN+rVV10 without spin, then relaxed each glass's atoms and volume at 0 K. Springs kept the hot anions from pairing. So fast a quench leaves more disorder than a real glass has, and the composition may really crystallise or unmix.", "cell": "Number 6 of 6. One cell's values scatter about the glass's.", "atoms_in_the_cell": {"Hf": 4, "La": 24, "O": 64, "Ti": 4, "Zr": 6}, "structure": {"method": "A learned potential's quench, last relaxed in r²SCAN+rVV10 by our DFT code.", "cubic_cell_side_angstrom": 11.574, "positions_angstrom": {"Hf": [[7.97, 0.79, 8.82], [3.4, 11.39, 5.5], [8.18, 8.52, 4.43], [0.36, 0.69, 7.41]], "La": [[2.83, 6.51, 6.96], [5.02, 8.29, 11.15], [4.52, 8.06, 4.13], [2.12, 2.3, 1.33], [10.62, 4.35, 11.47], [8.05, 0.72, 4.85], [2.43, 5.83, 2.32], [7.42, 6.34, 1.62], [4.92, 0.83, 10.72], [6.87, 6.62, 7.21], [1.97, 3.0, 5.25], [11.09, 0.02, 10.6], [11.38, 6.89, 4.77], [7.51, 2.44, 1.19], [5.23, 3.77, 3.79], [5.22, 2.89, 7.49], [5.13, 11.34, 2.69], [9.66, 9.85, 7.23], [8.58, 8.17, 10.15], [0.12, 10.93, 4.21], [1.79, 3.29, 9.26], [2.15, 9.84, 1.33], [5.72, 9.94, 7.52], [8.3, 10.37, 1.39]], "O": [[2.19, 8.07, 8.93], [9.21, 8.19, 2.59], [8.44, 6.01, 8.97], [8.57, 6.67, 5.31], [2.55, 7.42, 0.17], [4.01, 2.77, 9.58], [6.46, 8.27, 9.07], [4.14, 1.69, 5.51], [5.27, 3.03, 0.56], [2.32, 7.18, 4.7], [9.47, 0.81, 0.57], [10.16, 7.9, 8.42], [5.1, 10.44, 5.08], [7.36, 4.41, 3.02], [8.73, 10.63, 9.61], [8.18, 4.43, 11.51], [5.54, 6.06, 0.11], [6.56, 4.48, 5.78], [3.22, 4.11, 6.91], [3.47, 0.4, 1.08], [4.86, 7.57, 6.49], [6.71, 7.55, 3.54], [6.49, 1.66, 3.34], [0.37, 2.78, 7.2], [7.18, 8.47, 0.43], [9.76, 4.91, 6.65], [2.75, 4.33, 0.09], [0.46, 2.39, 11.08], [4.51, 5.87, 3.11], [10.12, 1.16, 8.47], [9.87, 3.04, 1.9], [10.25, 9.11, 5.0], [7.9, 2.7, 7.82], [1.77, 0.83, 8.88], [0.8, 4.77, 4.29], [0.3, 2.17, 3.33], [5.91, 0.64, 8.57], [0.3, 10.38, 8.13], [6.0, 4.57, 9.06], [0.47, 5.68, 9.82], [9.21, 2.85, 5.18], [3.28, 10.39, 7.19], [0.47, 6.36, 6.94], [4.13, 10.2, 9.9], [10.01, 3.96, 9.1], [3.02, 3.43, 3.13], [4.34, 9.18, 1.83], [9.86, 6.65, 0.35], [6.47, 0.12, 0.81], [2.58, 10.67, 3.79], [7.56, 8.83, 6.35], [7.46, 2.08, 10.33], [9.95, 5.31, 3.47], [0.56, 7.94, 2.34], [10.48, 0.24, 5.96], [10.31, 9.4, 0.33], [3.31, 5.68, 9.44], [1.37, 10.28, 10.8], [0.54, 4.5, 1.68], [7.5, 10.3, 3.6], [1.5, 0.63, 5.75], [9.71, 0.23, 3.16], [7.82, 11.44, 7.0], [0.45, 0.18, 1.58]], "Ti": [[2.03, 6.72, 10.16], [11.18, 3.96, 3.12], [10.58, 1.28, 1.99], [10.56, 7.96, 1.39]], "Zr": [[10.57, 5.98, 8.25], [4.61, 4.45, 10.88], [2.27, 10.16, 9.01], [8.4, 4.72, 4.78], [7.88, 4.06, 9.56], [9.86, 2.97, 7.16]]}}, "density": {"method": "The volume that VASP's r²SCAN+rVV10 gave after the learned potential's quench.", "known_error": "It was 4% from the measured density (root mean square) in 45 oxide glasses and dense films.", "g_per_cm3": 6.22}, "thermal_conductivity": {"method": "Calculated by the harmonic theory of Allen and Feldman, in r²SCAN+rVV10 without spin, by our plane-wave PAW DFT code. That relaxed the cell's atoms again at its volume, to 0.003 eV/Å, and found its force constants by perturbation theory, at 500 eV and Γ. They were interpolated to 4×4×4 wavevectors, with the long-ranged forces of the Born charges. A mode's diffusivity sums its couplings to the others by the heat flux, and we gave that sum's delta function a Gaussian's standard deviation of 0.89 meV, which is four spacings of the lower half of the modes. The modes have Bose–Einstein statistics, and the structure is frozen at every temperature. Anharmonicity, the long free paths of sound waves, any electrons' heat and a film's interfaces are left out.", "known_error": "It usually reads low, and it failed its check on films. For about 55 bulk oxide glasses at room temperature, it gave a median 0.8 of the measured value, and 0.65 to 1.1 for eight in ten. About a quarter of those were measured as diffusivities, which we multiplied by our own heat capacities. For 19 oxide and nitride films the median was 0.8 too, but that range was 0.5 to 1.6, and it predicted the changes between one laboratory's films no better than assuming none. In–Zn and In–Ga–Zn oxides read 0.45 to 0.75, and no oxide of Hf or Zr could be checked. Other temperatures are nearly unchecked, and the cold values can be much lower still, as Si₃N₄'s was at 100 K.", "at_300_k_w_per_m_k": 0.763, "along_x_y_and_z_at_300_k_w_per_m_k": [0.764, 0.771, 0.753], "by_temperature_w_per_m_k": {"100 K": 0.421, "150 K": 0.562, "200 K": 0.656, "250 K": 0.72, "300 K": 0.763, "400 K": 0.814, "500 K": 0.841, "600 K": 0.857}}, "dielectric_response": {"method": "Perturbation theory in r²SCAN+rVV10 by our DFT code, on a shifted 2×2×2 mesh, with the ions' part from the harmonic modes at Γ. One soft mode can dominate that part in a cell.", "known_error": "These weren't themselves checked against measurements. In 356 oxide cells both constants were a median 2% above those of a method in VASP, whose static constant erred by about 25% against measured oxides. That one was 1.6 to 1.8 times too high for five of nine films with much La or Zr, and only 0.4 to 0.6 of the four highest measured constants, those of Nb₂O₅, SrTa₂O₆, LaLuO₃ and a bismuth borate.", "electronic_dielectric_constant": 4.32, "static_dielectric_constant": 26.6, "mean_born_charges_e": {"Hf": 4.77, "La": 4.17, "O": -2.58, "Ti": 3.99, "Zr": 4.99}}, "run_times": ["r²SCAN+rVV10 relaxation, perturbation theory with a field and Allen–Feldman sums in our DFT code (102 atoms): 757 s on 16 vCPUs (AMD EPYC)."]}